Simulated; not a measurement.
{"formula": "MgCrP2O7", "space_group": "P-1", "property": "refractive index and optical absorption", "method": {"name": "r²SCAN+U by independent particles, moved to HSE06's gap, without excitons, local fields, phonons or spin–orbit coupling", "program": "dft", "known_error": "We have no test on magnets, and in our tests on 54 other crystals with direct gaps over 1.2 eV, it missed the refractive index measured below the gap by 3% on average."}, "notes": ["In a magnet one shift for all transitions is crude, and those within an ion's own shell, which colour many such crystals, are missing.", "The onsets share the error of HSE06's gap. In our tests on 44 magnetic insulators of 3d metals, HSE06 missed the measured gap, mostly an edge of absorption, by 0.7 eV on average, and was usually too wide.", "Coordinates of k are in the reciprocal axes of the conventional cell.", "The remaining notes are on the crystal's structure and ground state.", "In our tests on oxides, the gap in r²SCAN with a U missed measured ones by 0.5 eV on average, and was about as often too wide as too narrow.", "r²SCAN+U can choose the wrong magnetic order, or give one to a crystal that really has none."], "caution": "The crystal's structure or ground state is in some doubt; see the notes after the results.", "structure": {"cell": {"a": 5.408, "b": 6.433, "c": 7.436, "alpha": 80.86, "beta": 87.14, "gamma": 71.9}, "sites": [["Mg", "2i", 0.1694, 0.3438, 0.3553], ["Cr", "2i", 0.2206, 0.8404, 0.823], ["P", "2i", 0.2765, 0.8005, 0.3805], ["P", "2i", 0.3171, 0.3139, 0.9094], ["O", "2i", 0.1046, 0.6528, 0.4301], ["O", "2i", 0.1174, 0.0436, 0.3239], ["O", "2i", 0.1464, 0.5436, 0.8257], ["O", "2i", 0.2013, 0.1346, 0.891], ["O", "2i", 0.3984, 0.3105, 0.1046], ["O", "2i", 0.411, 0.7251, 0.195], ["O", "2i", 0.4778, 0.7741, 0.5219]], "relaxed_in": "r²SCAN+U (U = 1 eV on Cr)", "starting_structure": "a calculated one from the Alexandria database"}, "values": {"refractive_index_at_long_wavelengths": 1.65, "electronic_permittivity": 2.72, "refractive_index_at_589_nm": 1.66, "refractive_index_at_589_nm_by_polarisation": {"at 36° from c": 1.64, "at 37° from b": 1.67, "at 36° from a": 1.68}, "birefringence_at_long_wavelengths": 0.04, "birefringence_at_589_nm": 0.042, "abbe_number": 74, "onset_of_direct_absorption_at_1_per_μm_eV": 4.85, "onset_above_band_gap_eV": 0.55, "onset_of_direct_absorption_at_10_per_μm_eV": 7.76, "direct_absorption_at_589_nm_per_μm": 0, "efficiency_of_an_ideal_solar_cell_0.5_μm_thick_by_direct_absorption_percent": 0.0}, "ground_state": {"method": "r²SCAN+U", "program": "dft", "energy_above_hull_meV_per_atom": 11, "magnetic_order": "ferromagnetic", "kind_of_order_is_decided_in_this_method": false}, "notes_on_the_results": {"notes": ["Every transition is moved up by 1.83 eV, which makes the least direct gap 4.31 eV, as in HSE06. That is also its band gap.", "The transition across r²SCAN+U's least direct gap, at the zone-boundary point k = (0.5, 0, 0.5), is forbidden or nearly so: its Kane energy 2|p|²/m is under 0.01 eV. No transition at that point up to 3.0 eV higher has a mean Kane energy of 1 eV.", "Direct absorption that is under 1 per μm, but can still matter in a thick piece, begins at the least direct gap of 4.31 eV.", "Some polarisation reaches 1 per μm at 4.62 eV, and each has done so by 5.57 eV. But they don't all reach it at once until 7.18 eV.", "Up to 11 eV, the mean ε₂, smoothed by 0.1 eV, has a peak of 1.8 at 10.5 eV.", "The remaining notes are on the crystal's structure and ground state.", "The magnetic order is undecided, since the lowest states are too close to rank with confidence.", "The gap depends on the order: in r²SCAN+U and on the same k-points, another state, with opposed spins and no net moment, has a gap that is 0.18 eV wider."]}, "run_times": {"this_property": ["HSE06 single point with band energies (22 atoms, 36 k-points, bands at 7 k-points, spin-polarised): 1.9 min on 16 vCPUs (Intel Xeon).", "r²SCAN+U single point with independent-particle optics (22 atoms, 192 k-points, 48-point k-mesh for the optics, 147 bands, k·p interpolation between the k-points, spin-polarised): 35 s on 16 vCPUs (AMD EPYC).", "r²SCAN+U single point with independent-particle optics (22 atoms, 192 k-points, 1 k-point for the optics, 40 empty bands, spin-polarised): 59 s on 16 vCPUs (AMD EPYC).", "Together these used 56 vCPU-minutes."]}}